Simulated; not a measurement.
{"layers_of": "C", "formula": "C", "series": "Only the coverage changes.", "face": "hexagonal MoSi₂(10-11)", "about": "Part of a network of reactions for the thermal atomic layer deposition of MoSi2 on itself. The slab was cut from the crystal at rev-vdW-DF2's lattice (a = 4.612, c = 6.600 Å), and is 6.8 Å thick, with its lowest 45% of atoms held and Si outermost. In rev-vdW-DF2 it had the lowest surface energy, by only 0.7%, of 24 endings of 6 low-index faces that aren't polar, each in its smallest cell, at chemical potentials midway between those of the film's equilibria with its two neighbouring solids. In rev-vdW-DF2's tests of this slab with Cl, CO and an adatom, a finer k-mesh than the energies' moved an energy of adsorption by up to 0.02 eV (1.5%), a wider cell (where the site was the same) by 0.02 eV (1.3%), and more held layers by 0.03 eV (2.0%), where the percentages are of those energies' mean size. The solid MoSi2 of a cycle's reactions is the usual form, against which this one's static energy is +0.028 eV an atom in rev-vdW-DF2. The film is taken to be this form of the crystal, though it may grow in another, or be amorphous.", "method": "Plane-wave PAW DFT in our DFT code. rev-vdW-DF2 made the structures and vibrations, from starts that learned potentials proposed, and r²SCAN+rVV10, optB88-vdW and RPBE are single points on those structures. optB88-vdW is close kin to rev-vdW-DF2, so their agreement shows little. RPBE has no dispersion, so it binds large fragments too weakly, to the slab and to each other. A star marks what is adsorbed. Energies are electronic, with no zero-point energy unless they say so. PET-MAD ran with D3 dispersion. The slab is Mo18Si42, with its lowest 27 atoms held, in a cell of 1.07 nm² by 20 Å, with a dipole correction. Its k-mesh is 2×2 shifted for structures and 3×3 for energies, which are extrapolated from a Gaussian smearing of 0.2 eV. Each energy had a search for lower electronic states. rev-vdW-DF2's also tested for a magnet, and the other methods have spin only where it found one. Each layer is the lowest that was found with every copy whole and touching the slab, and with no atom of the slab over about 1.8 Å from its site. It has to repeat with the cell, so an order that doesn't fit is missed. Copies may not come within bonding distance, of about 1.25 single bonds, except by metal, Si or B atoms, or as bare P. Nothing here tests a layer against breaking up, or against a compound of the film.", "known_errors": ["Against 9 binding energies of H, O and small molecules on Ru, Rh and Ir, derived from measurements, the mean absolute error was 0.33 eV (29% of the mean size) in rev-vdW-DF2, 0.49 (43%) in r²SCAN+rVV10, 0.33 (29%) in optB88-vdW and 0.29 (25%) in RPBE. In rev-vdW-DF2, all of them were too strong. RPBE's error is mostly that of NH₃ and two alkanes, which it binds too weakly or not at all. In rev-vdW-DF2, 7 differences between them of over 0.2 eV (0.61 on average) were 25% off, and 100% had the right sign. So rev-vdW-DF2 missed our pass mark (0.2 eV and 25%, with differences under 50% off and 85% right in sign). Trends between faces are barely tested. No measured case had a halogen, a precursor or a large ligand, or was on Mo or a compound.", "Against the 7 densest layers seen in vacuum on Ru and Rh, the mean absolute error was 0.10 of a layer (17% of the mean size) in rev-vdW-DF2, 0.14 (23%) in r²SCAN+rVV10, 0.10 (17%) in optB88-vdW and 0.08 (14%) in RPBE. Ours end where one more molecule binds by under 30 kT, partly at assumed temperatures, and Cl's and Br's were 56% and 31% too dense in rev-vdW-DF2, though slow sticking may limit the measured ones. Against 2 measured falls of binding with coverage on Ru, the mean absolute error was 0.18 eV (41% of the mean size) in rev-vdW-DF2, 0.15 (34%) in r²SCAN+rVV10, 0.18 (40%) in optB88-vdW and 0.07 (16%) in RPBE. So rev-vdW-DF2 met our pass mark (20% in the layers, and 0.2 eV and 50% in the falls). No measured case was of a large ligand, or on Mo or a compound.", "For 42 random fragments and faces, a search twice as long from another seed differed by 0.010 eV a copy on average over 216 counts (4% of their mean change with coverage), and 0.24 at worst, where no atom of the slab had moved by over 0.8 Å. Where one had, it was 0.037 eV a copy on average over 69 counts (11% of their mean change with coverage), and 0.23 at worst.", "In 54 random cases with no spin in the narrower cells, VASP's r²SCAN+rVV10 gave the changes in a copy's mean energy with coverage within 0.011 eV of this program's on average (2.4% of their mean size), and 0.05 eV at worst."], "search": "At each count the learned potential PET-MAD began 64 to 112 relaxations, of ordered and random arrangements and of changes to the lowest. Another learned potential also ranked the lowest, with short anneals. DFT relaxed up to 4 of each count, and a lower one may exist.", "reaction": "CH4(g) → C* + 2 H2(g)", "how_to_read": "A further copy's energy is the mean for those added since the row before. Structures have z from the clean slab's highest atom. Only the last listed copy vibrates, with everything else still, and it needn't be a typical one.", "clean_face_in_rev-vdW-DF2": {"sides_Å": [[10.36, 0.0], [-1.12, 10.3]], "repeats_of_its_smallest_cell": 3, "work_function_eV": 5.07, "highest_atoms_Å": "Si 7.35 4.27 -2.24; Si 4.27 0.84 -2.24; Si 0.07 7.71 -2.24; Mo 5.42 5.99 -2.35; Mo 2.34 2.56 -2.35; Mo 8.50 9.43 -2.35; Mo 9.78 3.63 -1.65; Mo 6.70 0.19 -1.65; Mo 2.50 7.06 -1.65; Mo 5.26 3.06 -1.21; Mo 1.06 9.92 -1.21; Mo 8.34 6.49 -1.21; Si 0.32 1.28 -1.00; Si 6.47 8.15 -1.00; Si 3.40 4.71 -1.00; Si 7.66 2.41 -0.60; Si 3.46 9.27 -0.60; Si 0.38 5.84 -0.60; Si 1.50 3.45 0.00; Si 8.78 0.02 0.00; Si 4.57 6.89 0.00; Si 6.31 5.17 0.00; Si 3.23 1.74 0.00; Si 9.38 8.61 0.00"}, "layers": [{"copies": 1, "per_nm²": 0.9, "each_further_copy_eV": {"rev-vdW-DF2": 1.57, "r²SCAN+rVV10": 1.67, "optB88-vdW": 1.59, "RPBE": 1.94, "range": "0.37 eV, 22% of their mean size (0.10 eV without RPBE)", "signs": "agree"}, "in_rev-vdW-DF2": {"copies_by_their_bonds": {"C to 2 Mo and 3 Si": 1}, "bonds_to_the_slab_Å": {"C–Mo": "2.30 to 2.34", "C–Si": "1.85 to 1.90"}, "mean_bader_charge_e": -2.34, "work_function_eV": 4.88, "largest_move_of_a_slab_atom_Å": 0.55, "the_last_copy's_wavenumbers_cm-1": "400 564 742", "structure_Å": "C 8.01 8.49 -0.16"}}, {"copies": 4, "per_nm²": 3.7, "mean_of_all_copies_eV": {"rev-vdW-DF2": 1.83, "r²SCAN+rVV10": 1.97, "optB88-vdW": 1.82, "RPBE": 2.2}, "in_rev-vdW-DF2": {"copies_by_their_bonds": {"C to 2 Mo and 3 Si": 3, "C to 1 Mo and 3 Si": 1}, "bonds_to_the_slab_Å": {"C–Mo": "2.19 to 2.50", "C–Si": "1.83 to 1.98"}, "to_the_nearest_other_copy_Å": "2.81 to 4.52", "copies_under_a_slab_atom": 1, "mean_bader_charge_e": -2.28, "work_function_eV": 4.62, "largest_move_of_a_slab_atom_Å": 1.03, "the_last_copy_is_bonded": "C to 2 Mo and 3 Si", "the_last_copy's_wavenumbers_cm-1": "387 567 744", "structure_Å": "C 4.99 5.04 -0.12; C 9.41 2.56 0.06; C 1.76 1.87 -0.17; C 8.04 8.37 -0.13"}}, {"copies": 6, "per_nm²": 5.6, "mean_of_all_copies_eV": {"rev-vdW-DF2": 1.83, "r²SCAN+rVV10": 2.03, "optB88-vdW": 1.77, "RPBE": 2.23}, "in_rev-vdW-DF2": {"copies_by_their_bonds": {"C to 2 Mo and 3 Si": 3, "C to 1 Mo and 3 Si": 3}, "bonds_to_the_slab_Å": {"C–Mo": "2.28 to 2.52", "C–Si": "1.82 to 2.02"}, "to_the_nearest_other_copy_Å": "2.79", "copies_under_a_slab_atom": 6, "mean_bader_charge_e": -2.28, "work_function_eV": 4.95, "largest_move_of_a_slab_atom_Å": 1.36, "the_last_copy_is_bonded": "C to 1 Mo and 3 Si", "the_last_copy's_wavenumbers_cm-1": "376 572 907", "structure_Å": "C 7.88 8.79 -0.16; C 1.72 1.92 -0.16; C 4.80 5.36 -0.16; C 5.13 9.21 -0.03; C 9.33 2.35 -0.03; C 2.05 5.78 -0.03"}}, {"copies": 8, "per_nm²": 7.5, "mean_of_all_copies_eV": {"rev-vdW-DF2": 1.99, "r²SCAN+rVV10": 2.15, "optB88-vdW": 1.94, "RPBE": 2.38}, "in_rev-vdW-DF2": {"copies_by_their_bonds": {"C to 2 Mo and 3 Si": 3, "C to 1 Mo and 3 Si": 2, "C to 1 Mo and 4 Si": 1, "C to 1 Mo and 2 Si": 1, "C to 2 Mo and 2 Si": 1}, "bonds_to_the_slab_Å": {"C–Mo": "2.06 to 2.54", "C–Si": "1.79 to 2.09"}, "to_the_nearest_other_copy_Å": "2.88 to 3.17", "copies_under_a_slab_atom": 7, "mean_bader_charge_e": -2.19, "work_function_eV": 4.6, "largest_move_of_a_slab_atom_Å": 1.4, "the_last_copy_is_bonded": "C to 2 Mo and 2 Si", "the_last_copy's_wavenumbers_cm-1": "238 529 905", "structure_Å": "C 0.28 6.92 -0.43; C 8.07 8.54 -0.10; C 9.72 2.15 0.11; C 2.33 3.23 0.02; C 5.19 8.78 0.16; C 5.16 5.16 -0.05; C 6.54 2.70 0.49; C 8.35 5.02 0.06"}}, {"copies": 10, "per_nm²": 9.4, "mean_of_all_copies_eV": {"rev-vdW-DF2": 2.2, "r²SCAN+rVV10": 2.35, "optB88-vdW": 2.16, "RPBE": 2.58}, "in_rev-vdW-DF2": {"copies_by_their_bonds": {"C to 2 Mo and 3 Si": 3, "C to 1 Mo and 2 Si": 2, "C to 1 Mo and 3 Si": 2, "C to 1 Mo and 4 Si": 1, "C to 2 Mo and 2 Si": 1, "C to 3 Si": 1}, "bonds_to_the_slab_Å": {"C–Mo": "2.05 to 2.53", "C–Si": "1.76 to 2.37"}, "to_the_nearest_other_copy_Å": "2.72 to 3.36", "copies_under_a_slab_atom": 5, "mean_bader_charge_e": -2.24, "work_function_eV": 4.5, "largest_move_of_a_slab_atom_Å": 1.54, "the_last_copy_is_bonded": "C to 1 Mo and 2 Si", "the_last_copy's_wavenumbers_cm-1": "367 587 742", "structure_Å": "C -1.32 7.22 0.53; C 8.22 10.09 0.05; C -0.03 2.57 0.24; C 3.16 3.24 -0.25; C 5.36 8.99 0.03; C 0.97 5.35 -0.45; C 7.03 1.67 -0.15; C 8.42 4.60 0.14; C 5.12 5.73 0.52; C 3.40 -0.08 0.56"}}, {"copies": 11, "per_nm²": 10.3, "mean_of_all_copies_eV": {"rev-vdW-DF2": 2.19, "r²SCAN+rVV10": 2.37, "optB88-vdW": 2.13, "RPBE": 2.57}, "in_rev-vdW-DF2": {"copies_by_their_bonds": {"C to 1 Mo and 3 Si": 4, "C to 2 Mo and 3 Si": 3, "C to 2 Mo and 2 Si": 2, "C to 1 Mo and 4 Si": 1, "C to 1 Mo and 2 Si": 1}, "bonds_to_the_slab_Å": {"C–Mo": "2.05 to 2.61", "C–Si": "1.78 to 2.23"}, "to_the_nearest_other_copy_Å": "2.78 to 3.21", "copies_under_a_slab_atom": 4, "mean_bader_charge_e": -2.2, "work_function_eV": 4.5, "largest_move_of_a_slab_atom_Å": 1.4, "the_last_copy_is_bonded": "C to 2 Mo and 3 Si", "the_last_copy's_wavenumbers_cm-1": "388 452 646", "structure_Å": "C 5.00 6.04 0.34; C -0.05 2.68 0.15; C 7.08 1.78 -0.15; C 2.80 8.26 -0.17; C 8.40 4.77 0.14; C 8.30 10.11 -0.01; C 5.41 9.15 0.26; C 9.36 7.40 0.38; C 0.57 10.54 0.76; C 0.98 5.32 -0.67; C 3.21 3.05 -0.21"}}, {"copies": 12, "per_nm²": 11.2, "mean_of_all_copies_eV": {"rev-vdW-DF2": 2.23, "r²SCAN+rVV10": 2.41, "optB88-vdW": 2.19, "RPBE": 2.62}, "in_rev-vdW-DF2": {"copies_by_their_bonds": {"C to 1 Mo and 3 Si": 4, "C to 2 Mo and 3 Si": 3, "C to 2 Mo and 2 Si": 2, "C to 1 Mo and 2 Si": 2, "C to 1 Mo and 4 Si": 1}, "bonds_to_the_slab_Å": {"C–Mo": "2.09 to 2.65", "C–Si": "1.77 to 2.26"}, "to_the_nearest_other_copy_Å": "2.57 to 3.21", "copies_under_a_slab_atom": 5, "mean_bader_charge_e": -2.23, "work_function_eV": 4.5, "largest_move_of_a_slab_atom_Å": 1.49, "the_last_copy_is_bonded": "C to 1 Mo and 3 Si", "the_last_copy's_wavenumbers_cm-1": "440 632 905", "structure_Å": "C -0.09 2.69 0.15; C 2.64 8.36 -0.06; C 4.80 1.25 0.64; C 3.04 3.18 -0.26; C 9.29 7.41 0.41; C 7.18 1.69 -0.24; C 5.44 9.03 0.03; C 0.89 5.41 -0.67; C 8.36 4.76 0.15; C 4.97 5.89 0.43; C 0.49 10.63 0.74; C 8.29 10.08 -0.08"}}], "denser_layers": "With 13 copies PET-MAD's relaxations left no such layer: two copies came within bonding distance (32 starts). DFT didn't try that count. So the last row is where the search ended, and a real layer may saturate before or after it.", "unevenness": "In rev-vdW-DF2 these counts lie above patches of a thinner and a denser layer: 10 (0.64 eV a cell). Either the copies gather into islands, or the denser layer rebuilds the face, or the cell or the search missed a lower arrangement.", "doubts": ["Some of these results are doubtful; see the notes after them."], "notes_on_the_results": {"doubts": ["With 4, 6, 8, 10, 11, 12 in the cell, atoms of the slab move by up to 1.5 Å, which the listed structures don't show. So those energies include a lifting of atoms or a rebuilding of the face, which wasn't searched for itself. They can lie several eV a cell above the lowest, so no further copy's energy is listed between such a row and the next."]}, "run_times": ["a search for a fragment's layers with the learned potential PET-MAD (75 atoms): 1,711 s on 16 vCPUs (AMD EPYC).", "anneals by molecular dynamics, and relaxations with a learned potential, and not DFT, 7 runs (61 to 72 atoms): 79 to 126 s each on one shared H100.", "relaxations with a learned potential, and not DFT, 7 runs (61 to 72 atoms): 1 to 2 s each on one shared H100.", "rev-vdW-DF2 relaxation of a slab in our DFT code, 26 runs (60 to 72 atoms): 33 to 131 s each on 16 vCPUs (AMD EPYC, Intel Xeon).", "rev-vdW-DF2 single point on a slab in our DFT code, with a search for lower electronic states, 9 runs (60 to 72 atoms): 14 to 382 s each on 16 vCPUs (AMD EPYC, Intel Xeon).", "r²SCAN+rVV10 single point on a slab in our DFT code, with a search for lower electronic states, 8 runs (60 to 72 atoms): 51 to 143 s each on 16 vCPUs (AMD EPYC, Intel Xeon).", "optB88-vdW single point on a slab in our DFT code, with a search for lower electronic states, 8 runs (60 to 72 atoms): 19 to 89 s each on 16 vCPUs (AMD EPYC, Intel Xeon).", "RPBE single point on a slab in our DFT code, with a search for lower electronic states, 8 runs (60 to 72 atoms): 12 to 78 s each on 16 vCPUs (AMD EPYC, Intel Xeon).", "rev-vdW-DF2 force constants of an adsorbate by finite differences in our DFT code, 7 runs (61 to 72 atoms): 44 to 134 s each on 16 vCPUs (AMD EPYC, Intel Xeon)."]}